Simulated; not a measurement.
{"formula": "Sc4NiIr2Zn", "space_group": "R-3m", "property": "plasma frequency and Fermi velocity", "method": {"name": "r²SCAN", "program": "The DFT code and BoltzTraP2 26.3.1", "known_error": "In our tests on 28 metals, its plasma frequencies missed the measured ones by 13% in the median and were mostly too high, most of all in the magnets Fe and FeSn, at 1.7 and 2.6 times the measured."}, "notes": ["BoltzTraP2 interpolated the bands from 1248 irreducible k-points. The sums over the Fermi surface are at 300 K, without spin–orbit coupling. The plasma frequency is Drude's, unscreened. All electrons are taken to have one mean free path λ, which isn't calculated. Correlations that make electrons heavier are left out."], "structure": {"cell": {"a": 4.558, "c": 22.341}, "sites": [["Sc", "6c", 0, 0, 0.1223], ["Sc", "6c", 0, 0, 0.3726], ["Ni", "3a", 0, 0, 0], ["Ir", "6c", 0, 0, 0.2494], ["Zn", "3b", 0, 0, 0.5]], "relaxed_in": "r²SCAN", "starting_structure": "a calculated one from the Alexandria database"}, "values": {"plasma_frequency_eV": 4.44, "rms_fermi_velocity_1e5_m_per_s": 4.59, "resistivity_times_mean_free_path_1e-16_ohm_m2": 12.1, "lowest_plasma_frequency_eV": 4.16, "highest_plasma_frequency_eV": 4.57, "resistivity_times_mean_free_path_along_best_axis_1e-16_ohm_m2": 11.6, "resistivity_times_mean_free_path_along_worst_axis_1e-16_ohm_m2": 13.3}, "ground_state": {"method": "r²SCAN", "program": "dft", "energy_above_hull_meV_per_atom": 5, "magnetic_order": "none"}, "notes_on_the_results": {"notes": ["The plasma frequency is 4.57 eV in the ab plane and 4.16 along c, with a root mean square of 4.44. On their own k-mesh, these sums have 0.60 states per eV and atom at the Fermi level.", "The resistivity times λ is 11.6 × 10⁻¹⁶ Ω m² in the ab plane and 13.3 along c, with a harmonic mean of 12.1."]}, "run_times": {"this_property": ["r²SCAN single point with band energies (8 atoms, 392 k-points, bands at 58 k-points): 18 s on 4 vCPUs (AMD EPYC).", "r²SCAN single point with band energies, 6 runs (8 atoms, 392 k-points): from 7 s (bands at 169 k-points) to 20 s (bands at 1,248 k-points) on 16 vCPUs (AMD EPYC), summing to 77 s.", "BoltzTraP2, band interpolation and Boltzmann transport, 4 runs (8 atoms, 4 bands): from 4 s (58 irreducible k-points) to 9 s (1,248 irreducible k-points) on 4 vCPUs (Intel Xeon), summing to 22 s.", "Together these used 23 vCPU-minutes."]}}